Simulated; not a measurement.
{"formula": "Ba4TiP4", "space_group": "P-43n", "property": "surface energy and band edges", "of": {"face": "(1 0 0)", "terminations": ["4 Ba (out of Ba4P2), with 2 Ba at 0.17 Å, 2 P at 0.51 Å, 4 P at 0.59 Å and 3 Ti at 1.96 Å beneath it as cut", "2 Ba, with 2 P (out of Ba4P2) at 0.78 Å, Ti at 2.09 Å, Ba4P2 at 3.42 Å, 2 Ba at 3.59 Å, 2 P at 3.93 Å, 4 P at 4.01 Å, 2 Ba at 4.19 Å, 3 Ti at 5.39 Å, 2 Ba at 6.59 Å and 6 P at 6.79 Å beneath it as cut"]}, "method": {"name": "r²SCAN+rVV10 on a slab, with HSE06 for the band edges that are marked so", "program": "dft", "known_error": "In our tests on ten faces, ionisation energies were on average 0.4 eV off in HSE06 and 0.8 in r²SCAN, and up to 1.1 and 1.7 too low (MgO), and seven faces' affinities 0.3 and 0.4 eV off on average, and up to 0.9 and 1.2; the surface energy is untested."}, "notes": ["The band edges are the crystal's own, and leave out the face's states in the gap, which either side may hold.", "The cut isn't flat, but goes round some atoms.", "The cut breaks 13.8 Ba–P (3.25 to 3.33 Å) bonds per nm², for the two new faces together.", "The slab's two sides differ, so its energy and stress are their means, and any pair of numbers is in the order of the terminations.", "The slab is bare and stoichiometric. A learned potential (PET-OMat) chose its cut and starting positions, from which r²SCAN+rVV10 relaxed it, with its middle held. A reconstruction may have been missed.", "The remaining notes are on the crystal's structure and ground state.", "The gap in r²SCAN+rVV10 is typically 20 to 30% too narrow, by our tests."], "caution": "Some of these results are doubtful; see the notes after them.", "structure": {"cell": {"a": 13.169}, "sites": [["Ba", "8e", 0.1493, 0.1493, 0.1493], ["Ba", "24i", 0.0911, 0.3508, 0.8634], ["Ti", "2a", 0, 0, 0], ["Ti", "6c", 0.25, 0.5, 0], ["P", "8e", 0.3952, 0.3952, 0.3952], ["P", "24i", 0.1039, 0.3501, 0.6109]], "relaxed_in": "r²SCAN+rVV10", "starting_structure": "a measured one from the Crystallography Open Database", "slab": {"atoms": 144, "thickness_A": 26.3, "surface_cell": {"a": 13.17, "b": 13.17, "gamma": 90.0}}}, "values": {"mean_surface_energy_J_per_m2": 0.81, "ionisation_energy_eV": [2.56, 2.42], "electron_affinity_eV": [1.28, 1.13], "ionisation_energy_hse06_eV": [2.71, 2.58], "electron_affinity_hse06_eV": [1.03, 0.9], "empty_surface_states_below_conduction_bottom_eV": 0.37, "mean_tensile_surface_stress_averaged_over_directions_N_per_m": 0.2, "outer_atoms_move_out_from_slab_middle_A": [{"Ba": -0.15}, {"Ba": -0.09}]}, "ground_state": {"method": "r²SCAN+rVV10", "program": "dft", "energy_above_hull_meV_per_atom": 0, "magnetic_order": "none"}, "notes_on_the_results": {"notes": ["Another cut of this face, which the learned potential puts about as low or lower, wasn't calculated to the end or failed a check."]}, "run_times": {"this_property": ["The learned potential PET-OMat, first guess at the structure, which DFT may not use (72 atoms): 10 s on 4 vCPUs (AMD EPYC).", "The learned potential PET-OMat, screening and relaxations of candidate slabs, 6 runs: from 11 s (at most 128 atoms) to 4.9 min (at most 200 atoms, 4 faces) on 16 vCPUs, summing to 12 min.", "r²SCAN+rVV10 single point, 25 runs: from 18 s (72 atoms, 2×2×2 k-mesh) to 8.0 min (144 atoms, 25 k-points, cell with vacuum) on 16 vCPUs (AMD EPYC), summing to 75 min.", "r²SCAN+rVV10 single point, 3 runs (216 atoms, cell with vacuum): from 4.1 min (6 k-points) to 18 min (10 k-points) on 32 vCPUs, summing to 36 min.", "r²SCAN+rVV10 relaxation in a fixed cell, 5 runs (cell with vacuum): from 66 s (72 atoms, 4 k-points, 5 steps) to 4.5 min (144 atoms, 2 k-points, 6 steps) on 16 vCPUs (AMD EPYC), summing to 15 min.", "r²SCAN+rVV10 relaxation in a fixed cell, 3 runs (216 atoms, cell with vacuum): from 3.2 min (2 k-points, 5 steps) to 6.6 min (4 k-points, 7 steps) on 32 vCPUs (AMD EPYC), summing to 16 min.", "r²SCAN+rVV10 single point with band energies, 3 runs: from 16 s (72 atoms, 4 k-points, bands at 1 k-point) to 10 min (144 atoms, 9 k-points, bands at 14 k-points, cell with vacuum) on 16 vCPUs (AMD EPYC), summing to 11 min.", "r²SCAN+rVV10 single point with band energies, 3 runs (216 atoms, cell with vacuum): from 9.7 min (6 k-points, bands at 9 k-points) to 12 min (3 k-points, bands at 10 k-points) on 32 vCPUs (AMD EPYC), summing to 32 min.", "HSE06 single point (72 atoms, 4 k-points): 66 s on 32 vCPUs (AMD EPYC).", "HSE06 single point, 2 runs (cell with vacuum): 5.8 min (72 atoms, 4 k-points) and 9.1 min (144 atoms, 2 k-points) on 16 vCPUs (AMD EPYC).", "HSE06 single point, out of memory (144 atoms, 2 k-points, cell with vacuum): 13 s on 16 vCPUs (AMD EPYC).", "Together these used 80 vCPU-hours.", "These runs were for 6 cuts of its faces together."]}}